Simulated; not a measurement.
{"material": "amorphous Sn₅₁In₄₁W₈ oxide", "nominal_atomic_percent": {"In": 14.26, "O": 65.22, "Sn": 17.74, "W": 2.78}, "how_its_cells_were_made": "The learned potential PET-MAD-S 1.6 cooled 6 melts of about 99 atoms (starting temperature 3400 to 3800 K) at 74 to 85 K/ps, with its pressure corrected to DFT's, to 45% of their starting temperature, and then to 300 K in a few ps. VASP, in r²SCAN+rVV10 without spin, then relaxed each glass's atoms and volume at 0 K. Springs kept the hot anions from pairing. So fast a quench leaves more disorder than a real glass has, and the composition may really crystallise or unmix.", "cell": "Number 4 of 6. One cell's values scatter about the glass's.", "atoms_in_the_cell": {"In": 14, "O": 64, "Sn": 17, "W": 3}, "structure": {"method": "A learned potential's quench, last relaxed in r²SCAN+rVV10 by our DFT code.", "cubic_cell_side_angstrom": 10.841, "positions_angstrom": {"In": [[9.97, 3.93, 2.67], [0.14, 0.99, 2.01], [6.99, 6.89, 6.21], [10.65, 1.98, 6.85], [2.47, 8.16, 7.42], [9.71, 5.13, 6.2], [9.23, 7.4, 3.4], [10.33, 6.19, 0.18], [7.73, 8.7, 8.72], [4.36, 6.39, 9.54], [5.69, 3.42, 0.81], [1.96, 0.08, 5.56], [3.43, 0.69, 1.72], [1.54, 7.02, 4.27]], "O": [[3.19, 5.48, 0.56], [5.5, 5.78, 5.13], [7.91, 3.53, 2.84], [8.72, 7.53, 7.19], [4.23, 10.62, 3.72], [0.91, 7.73, 0.11], [8.92, 9.0, 4.78], [10.57, 1.61, 9.06], [10.32, 3.89, 7.74], [10.73, 10.02, 0.65], [7.33, 10.33, 2.37], [5.7, 1.43, 7.7], [0.27, 8.22, 3.09], [3.85, 2.6, 0.97], [10.06, 5.88, 2.18], [3.76, 9.81, 6.33], [2.57, 3.06, 9.28], [7.66, 4.84, 6.9], [5.73, 9.5, 8.69], [2.74, 9.93, 0.54], [0.91, 1.71, 4.91], [8.57, 2.04, 6.07], [5.98, 8.63, 5.77], [9.21, 0.96, 3.42], [7.76, 3.08, 8.8], [1.19, 3.33, 2.38], [1.35, 8.93, 5.68], [6.02, 3.06, 5.01], [0.41, 4.32, 10.63], [6.42, 0.43, 5.04], [10.63, 6.8, 5.4], [4.05, 1.44, 5.88], [1.32, 10.01, 9.07], [3.23, 6.12, 7.78], [8.74, 4.96, 10.27], [3.33, 7.3, 5.47], [2.85, 7.78, 2.7], [6.41, 6.8, 8.43], [9.62, 2.35, 1.1], [0.4, 8.03, 8.08], [2.68, 3.65, 6.25], [5.16, 7.63, 0.44], [5.64, 4.82, 10.14], [7.72, 10.23, 7.05], [1.55, 1.59, 0.5], [3.68, 0.66, 9.22], [9.4, 10.05, 9.11], [3.49, 2.36, 3.58], [5.48, 5.0, 2.33], [10.7, 4.11, 4.66], [5.88, 1.86, 2.71], [8.12, 5.93, 4.54], [5.41, 8.0, 2.98], [5.18, 10.33, 0.95], [7.75, 7.65, 1.97], [7.32, 9.18, 10.72], [3.39, 8.21, 9.26], [1.68, 10.72, 2.85], [7.07, 2.04, 0.32], [9.39, 7.68, 9.93], [2.7, 5.22, 4.17], [5.08, 3.95, 7.41], [10.32, 10.72, 6.27], [1.87, 1.31, 7.37]], "Sn": [[4.27, 6.58, 1.9], [6.67, 4.66, 3.9], [1.68, 1.1, 9.41], [9.69, 3.24, 9.73], [7.23, 5.05, 8.97], [8.52, 0.11, 5.26], [7.83, 1.53, 2.03], [10.25, 8.62, 6.36], [1.43, 8.96, 1.67], [5.73, 10.39, 6.92], [1.8, 3.41, 4.35], [4.29, 9.76, 10.07], [2.19, 3.62, 0.46], [6.92, 2.83, 6.94], [4.43, 8.73, 4.56], [3.83, 5.27, 6.09], [3.73, 2.4, 7.71]], "W": [[10.71, 9.09, 9.77], [4.97, 1.5, 4.28], [6.61, 8.96, 1.45]]}}, "density": {"method": "The volume that VASP's r²SCAN+rVV10 gave after the learned potential's quench.", "known_error": "It was 4% from the measured density (root mean square) in 45 oxide glasses and dense films.", "g_per_cm3": 6.78}, "thermal_conductivity": {"method": "Calculated by the harmonic theory of Allen and Feldman, in r²SCAN+rVV10 without spin, by our plane-wave PAW DFT code. That relaxed the cell's atoms again at its volume, to 0.003 eV/Å, and found its force constants by perturbation theory, at 500 eV and Γ. They were interpolated to 4×4×4 wavevectors, with the long-ranged forces of the Born charges. A mode's diffusivity sums its couplings to the others by the heat flux, and we gave that sum's delta function a Gaussian's standard deviation of 1.1 meV, which is four spacings of the lower half of the modes. The modes have Bose–Einstein statistics, and the structure is frozen at every temperature. Anharmonicity, the long free paths of sound waves, any electrons' heat and a film's interfaces are left out.", "known_error": "It usually reads low, and it failed its check on films. For about 55 bulk oxide glasses at room temperature, it gave a median 0.8 of the measured value, and 0.65 to 1.1 for eight in ten. About a quarter of those were measured as diffusivities, which we multiplied by our own heat capacities. For 19 oxide and nitride films the median was 0.8 too, but that range was 0.5 to 1.6, and it predicted the changes between one laboratory's films no better than assuming none. In–Zn and In–Ga–Zn oxides read 0.45 to 0.75, and no oxide of Hf or Zr could be checked. Other temperatures are nearly unchecked, and the cold values can be much lower still, as Si₃N₄'s was at 100 K.", "at_300_k_w_per_m_k": 0.774, "along_x_y_and_z_at_300_k_w_per_m_k": [0.783, 0.81, 0.73], "by_temperature_w_per_m_k": {"100 K": 0.421, "150 K": 0.56, "200 K": 0.657, "250 K": 0.726, "300 K": 0.774, "400 K": 0.833, "500 K": 0.866, "600 K": 0.885}}, "dielectric_response": {"method": "Perturbation theory in r²SCAN+rVV10 by our DFT code, on a shifted 2×2×2 mesh, with the ions' part from the harmonic modes at Γ. One soft mode can dominate that part in a cell.", "known_error": "These weren't themselves checked against measurements. In 356 oxide cells both constants were a median 2% above those of a method in VASP, whose static constant erred by about 25% against measured oxides. That one was 1.6 to 1.8 times too high for five of nine films with much La or Zr, and only 0.4 to 0.6 of the four highest measured constants, those of Nb₂O₅, SrTa₂O₆, LaLuO₃ and a bismuth borate.", "electronic_dielectric_constant": 4.42, "static_dielectric_constant": 18.3, "mean_born_charges_e": {"In": 3.44, "O": -2.15, "Sn": 4.15, "W": 6.33}}, "run_times": ["r²SCAN+rVV10 relaxation, perturbation theory with a field and Allen–Feldman sums in our DFT code (98 atoms): 844 s on 16 vCPUs (AMD EPYC)."]}